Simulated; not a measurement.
{"material": "amorphous SiO₂/largely crystalline HfO₂ with an oxide layer of 50% B and 50% Sc, at 10.9×10¹⁴ cations/cm²", "family": "thinner and thicker dipole layers between amorphous silica and largely crystalline hafnia", "design": {"dopant": "Sc", "codopant": "B", "share": 50, "cations": 12}, "added_cations_1e14_per_cm2": {"B": 5.44, "Sc": 5.44}, "method": "Learned potentials made this structure. NEP89 quenched the two films, and PET-MAD relaxed them, and then, with every mass set to 25 u, melted the middle of the stack at 5000 K, held it at 3200 K for 4.5 ps, cooled it to 1400 K in 9 ps and then to 100 K, and relaxed it. r²SCAN at 500 eV (PAW, Γ point, dipole correction) then relaxed it for up to 12 steps, towards 0.12 eV/Å. Atoms tagged 0 stayed where the potentials put them, and those tagged 2 moved as one body. The undoped stacks' and crystalline oxides' values were calculated beforehand in the DFT code, with the same PAW files. A threshold shift is the vacuum step of a blank, which is the same stack with a layer of HfO₂, less this stack's. The blank's layer has as many cations as this one. What HSE06 adds to the blank is taken from a blank with eight. No cell was tested for whether bonds still join the silica to the hafnia.", "check_against_measurements": "At this dose the method failed its check. With La, Al and Y, mean shifts from the blank were 0.37 V off, where predicting no shift gives 0.29, though the three came out in the measured order. From the stack with no layer, which wasn't the check's zero, they were 0.20 V off. The measured values were interpolated or scaled from other doses, and the other elements and quantities are unchecked at this one. No measured shift was compared for B. Measured with Sc alone, in other stacks: −0.05 V for a whole film of its oxide, with fixed charge taken out (Adachi et al., ECS Transactions 11(4), 157, 2007).", "limits": "There is no silicon channel, gate metal or fixed charge, and the layer was put at the interface by hand. The potentials have no explicit long-range electrostatics. PET-MAD's energies favour large dipoles more than r²SCAN's do, so it probably exaggerates differences between layers. The slab's free faces can set its gap. The melt's height is fixed by an assumed volume for each oxide, which the added thickness mostly repeats.", "note": "This is one small glass. Its step scatters from glass to glass by 0.6 to 1.2 V, depending on the layer, so only the mean of many is a prediction. A state's shares are as the DFT code divides it among the atoms, and another division would give other shares.", "zero_of_the_shifts": "The blank only adds HfO₂ to HfO₂, which should shift nothing, yet its vacuum step lies 0.41 ± 0.05 V from that of the stack with no layer, for an unknown cause. So the zero of these shifts is unsure by about that much, and those from the blank were mostly more negative than the measured ones. This layer's mean shift is negative from the blank and positive from the stack with no layer, so the calculation doesn't show which way it moves a threshold.", "threshold_shift_of_all_cells_V": {"mean": -0.246, "standard_error": 0.081, "cells": 127, "mean_from_the_stack_with_no_layer": 0.161}, "r2SCAN": {"vacuum_step_hafnia_less_silica_eV": -1.781, "slab_gap_eV": 4.329, "highest_filled_state_shares": {"O": 0.95, "Si": 0.0, "Hf": 0.04, "B": 0.01, "Sc": 0.01}, "lowest_empty_state_shares": {"O": 0.4, "Si": 0.0, "Hf": 0.6, "B": 0.0, "Sc": 0.0}, "threshold_shift_V": -0.135, "largest_force_left_eV_per_angstrom": 0.472, "dopants": {"B": {"effective_coordination_number": 2.95, "oxygen_bond_angstrom": 1.369, "share_of_its_oxygens_on_Si": 0.31, "share_of_its_oxygens_on_Hf": 0.44}, "Sc": {"effective_coordination_number": 4.78, "oxygen_bond_angstrom": 2.077, "share_of_its_oxygens_on_Si": 0.52, "share_of_its_oxygens_on_Hf": 0.48}}, "Si_O_Si_bridges": 41, "oxygens_on_one_Si": 15, "O_O_bonds": 0}, "structure_from_the_learned_potentials": {"cell_angstrom": [10.5, 10.5, 30.0], "elements": "O Si Si Si O O O Si O O O Si Si O Si O Si Si Si O Si O O Si O O O Si Si O O O O O Si O O Si O O Si O O O O Si O O Si O O O O Si O Si O O O Si Si O O Si O O O O O O O O O O O O O O O Hf O O O Hf O O O Hf O O Hf O Hf O O O O Hf O O O Hf O O Hf O O Hf Hf Hf O O O Hf O Hf O O O O O Hf Hf Hf Hf O O O Hf Hf O O Hf O O O Hf Hf Hf O Hf O O O O O B B O O O Sc O O O Sc O B O Sc O O O O O O B Sc Sc B Sc B O O", "tags": "001111000001101110010001101001100011101001111100110101001111100011011110122121111112121212212111211222211221211221212212121221111222122211212221111111111111111111111111111111", "positions_angstrom": [[3.377, 3.662, 6.049], [4.443, 4.417, 7.033], [7.065, 6.385, 9.297], [0.183, 1.025, 16.013], [5.666, 0.813, 16.574], [10.429, 6.936, 12.026], [4.053, 10.207, 8.498], [3.452, 9.07, 7.495], [10.32, 10.194, 5.863], [0.429, 7.787, 7.146], [9.6, 4.135, 7.361], [4.3, 8.086, 12.022], [4.881, 10.103, 9.926], [0.727, 4.237, 5.406], [5.257, 5.298, 11.587], [4.134, 0.456, 11.118], [1.101, 7.962, 11.542], [1.226, 7.245, 8.494], [0.24, 4.218, 8.479], [5.725, 4.28, 12.841], [5.361, 7.169, 6.978], [0.87, 9.965, 8.318], [9.397, 2.346, 5.372], [0.85, 9.443, 14.055], [0.35, 1.373, 10.309], [4.699, 8.564, 6.591], [8.289, 1.957, 10.699], [9.644, 3.925, 5.774], [10.428, 0.563, 8.993], [2.682, 7.734, 11.919], [9.042, 10.31, 9.499], [4.219, 6.012, 6.91], [7.773, 5.666, 8.005], [6.551, 6.678, 5.986], [4.585, 1.795, 11.941], [4.945, 2.794, 10.697], [10.037, 3.824, 9.86], [0.819, 9.331, 6.818], [7.442, 8.965, 15.51], [2.749, 7.837, 8.333], [1.814, 3.294, 6.252], [8.275, 6.936, 10.266], [3.355, 2.142, 12.908], [2.89, 1.902, 18.719], [5.08, 6.688, 12.355], [3.121, 8.014, 15.521], [6.019, 4.172, 6.64], [0.948, 5.666, 8.591], [7.861, 0.35, 10.509], [6.403, 0.159, 9.758], [9.992, 1.498, 7.74], [0.803, 9.371, 12.405], [1.41, 1.772, 5.842], [3.705, 3.66, 10.071], [2.364, 9.515, 6.367], [7.235, 5.285, 6.496], [4.99, 9.032, 13.135], [2.345, 2.918, 10.403], [0.858, 7.931, 9.942], [9.76, 2.602, 10.881], [8.82, 6.651, 11.827], [4.112, 3.984, 8.558], [5.928, 7.349, 8.505], [10.37, 1.303, 6.158], [6.273, 5.387, 10.324], [10.46, 2.808, 12.298], [1.483, 3.366, 7.85], [7.788, 10.158, 11.944], [4.763, 8.602, 10.537], [8.597, 5.064, 12.203], [3.785, 5.012, 10.98], [8.346, 4.826, 5.379], [3.205, 9.356, 18.564], [3.432, 5.398, 22.81], [10.431, 0.148, 22.807], [1.214, 4.426, 17.735], [6.931, 7.926, 22.62], [5.215, 2.038, 20.806], [2.731, 4.257, 15.348], [3.542, 8.34, 20.612], [6.601, 4.472, 19.504], [5.228, 9.353, 20.613], [1.692, 9.324, 20.609], [10.432, 3.924, 24.196], [1.725, 1.432, 20.95], [8.68, 2.631, 24.568], [8.938, 4.054, 20.313], [1.681, 1.261, 23.09], [3.696, 4.517, 19.539], [5.18, 7.883, 24.576], [3.432, 3.923, 24.193], [7.216, 9.492, 18.469], [5.183, 1.26, 23.09], [9.43, 0.199, 16.661], [1.795, 6.802, 21.004], [8.642, 1.504, 20.964], [3.43, 2.672, 22.607], [10.447, 8.135, 20.461], [5.064, 5.566, 17.044], [1.685, 5.071, 24.627], [3.431, 0.145, 22.804], [8.681, 6.516, 23.107], [1.681, 2.63, 24.561], [2.194, 7.909, 16.89], [10.033, 4.78, 16.224], [8.682, 10.327, 24.624], [10.432, 5.4, 22.815], [6.968, 8.34, 20.444], [10.43, 9.18, 24.203], [1.6, 0.25, 19.036], [10.474, 6.441, 19.283], [5.181, 2.63, 24.562], [10.424, 2.676, 22.609], [5.204, 5.769, 18.994], [5.182, 5.07, 24.626], [8.524, 5.692, 19.054], [10.422, 7.927, 22.621], [8.679, 7.884, 24.582], [4.543, 8.465, 16.118], [6.93, 2.674, 22.608], [8.735, 9.341, 20.582], [8.681, 1.264, 23.093], [7.094, 2.788, 20.472], [5.184, 6.512, 23.104], [6.933, 3.923, 24.195], [10.479, 9.299, 18.687], [5.08, 6.782, 20.881], [8.992, 4.803, 14.583], [6.105, 9.466, 16.819], [3.432, 9.179, 24.199], [6.933, 5.399, 22.812], [1.683, 10.326, 24.621], [10.383, 2.718, 20.558], [5.18, 10.326, 24.622], [1.679, 7.884, 24.574], [8.683, 5.072, 24.628], [1.779, 5.484, 19.373], [3.323, 2.756, 20.461], [6.932, 9.178, 24.202], [1.478, 3.972, 20.604], [1.682, 6.513, 23.104], [6.932, 0.146, 22.807], [3.429, 7.924, 22.619], [8.559, 6.803, 20.894], [7.927, 7.481, 12.855], [8.562, 3.995, 17.604], [2.226, 5.516, 15.172], [6.52, 3.1, 12.962], [0.199, 2.671, 16.001], [9.163, 6.47, 17.107], [3.269, 6.462, 14.943], [1.679, 1.914, 11.942], [7.775, 3.211, 13.405], [2.362, 8.989, 14.504], [1.545, 0.762, 16.918], [4.713, 4.626, 15.469], [0.574, 0.504, 14.476], [7.628, 2.989, 17.592], [3.293, 7.065, 18.831], [2.237, 2.787, 16.904], [6.654, 3.0, 16.608], [10.287, 8.538, 14.841], [0.958, 5.843, 15.286], [4.361, 2.778, 16.342], [6.899, 6.981, 18.877], [5.967, 1.854, 12.825], [2.907, 8.156, 18.012], [8.86, 0.177, 18.95], [7.003, 9.064, 13.352], [8.509, 4.398, 13.397], [9.283, 8.512, 16.44], [5.539, 2.144, 16.544], [7.575, 2.022, 18.588], [10.462, 1.485, 19.011]]}, "structure_after_r2SCAN": {"cell_angstrom": [10.5, 10.5, 30.0], "elements": "O Si Si Si O O O Si O O O Si Si O Si O Si Si Si O Si O O Si O O O Si Si O O O O O Si O O Si O O Si O O O O Si O O Si O O O O Si O Si O O O Si Si O O Si O O O O O O O O O O O O O O O Hf O O O Hf O O O Hf O O Hf O Hf O O O O Hf O O O Hf O O Hf O O Hf Hf Hf O O O Hf O Hf O O O O O Hf Hf Hf Hf O O O Hf Hf O O Hf O O O Hf Hf Hf O Hf O O O O O B B O O O Sc O O O Sc O B O Sc O O O O O O B Sc Sc B Sc B O O", "tags": "001111000001101110010001101001100011101001111100110101001111100011011110122121111112121212212111211222211221211221212212121221111222122211212221111111111111111111111111111111", "positions_angstrom": [[3.377, 3.662, 6.049], [4.443, 4.417, 7.033], [7.082, 6.432, 9.256], [0.557, 1.692, 15.464], [6.041, 1.642, 16.116], [10.299, 7.184, 12.024], [4.053, 10.207, 8.498], [3.452, 9.07, 7.495], [10.32, 10.194, 5.863], [0.429, 7.787, 7.146], [9.6, 4.135, 7.361], [4.206, 8.06, 11.986], [4.901, 10.128, 9.907], [0.727, 4.237, 5.406], [5.267, 5.322, 11.467], [4.25, 0.502, 11.122], [1.035, 8.075, 11.47], [1.226, 7.245, 8.494], [0.24, 4.218, 8.479], [5.785, 4.393, 12.756], [5.361, 7.169, 6.978], [0.87, 9.965, 8.318], [9.397, 2.346, 5.372], [1.049, 9.915, 13.689], [0.308, 1.436, 10.296], [4.699, 8.564, 6.591], [8.222, 1.952, 10.624], [9.644, 3.925, 5.774], [10.428, 0.563, 8.993], [2.603, 7.731, 11.87], [9.06, 10.288, 9.491], [4.219, 6.012, 6.91], [7.773, 5.666, 8.005], [6.551, 6.678, 5.986], [4.574, 1.873, 11.942], [4.895, 2.901, 10.716], [9.948, 3.866, 9.81], [0.819, 9.331, 6.818], [7.705, 9.645, 15.197], [2.749, 7.837, 8.333], [1.814, 3.294, 6.252], [8.206, 7.13, 10.222], [3.328, 2.186, 12.882], [3.405, 2.639, 18.01], [5.067, 6.682, 12.32], [3.674, 8.784, 14.798], [6.019, 4.172, 6.64], [0.948, 5.666, 8.591], [7.84, 0.349, 10.418], [6.415, 0.134, 9.634], [9.992, 1.498, 7.74], [0.848, 9.596, 12.085], [1.41, 1.772, 5.842], [3.649, 3.732, 10.055], [2.364, 9.515, 6.367], [7.235, 5.285, 6.496], [4.805, 8.958, 13.224], [2.268, 3.059, 10.396], [0.805, 7.934, 9.896], [9.675, 2.638, 10.799], [8.734, 6.79, 11.766], [4.112, 3.984, 8.558], [5.928, 7.349, 8.505], [10.37, 1.303, 6.158], [6.307, 5.406, 10.257], [10.301, 2.973, 12.221], [1.483, 3.366, 7.85], [7.692, 10.15, 11.847], [4.781, 8.636, 10.578], [8.556, 5.169, 11.951], [3.774, 5.128, 10.894], [8.346, 4.826, 5.379], [3.82, 10.15, 17.895], [3.973, 6.193, 22.126], [10.972, 0.942, 22.123], [1.733, 5.134, 17.034], [7.472, 8.72, 21.936], [5.734, 2.827, 20.141], [3.071, 4.92, 14.591], [4.08, 9.082, 19.914], [7.118, 5.225, 18.8], [5.756, 10.116, 19.936], [2.196, 10.074, 19.873], [10.973, 4.719, 23.512], [2.272, 2.208, 20.268], [9.221, 3.425, 23.884], [9.437, 4.806, 19.738], [2.222, 2.055, 22.406], [4.239, 5.275, 18.81], [5.722, 8.677, 23.892], [3.973, 4.717, 23.509], [7.782, 10.25, 17.952], [5.724, 2.054, 22.406], [9.792, 0.972, 16.163], [2.369, 7.562, 20.299], [9.19, 2.274, 20.302], [3.971, 3.466, 21.923], [10.964, 8.868, 19.782], [5.617, 6.329, 16.292], [2.226, 5.865, 23.943], [3.972, 0.939, 22.12], [9.222, 7.311, 22.423], [2.222, 3.425, 23.877], [2.718, 8.734, 16.23], [10.469, 5.423, 15.648], [9.223, 11.122, 23.94], [10.973, 6.195, 22.131], [7.495, 9.086, 19.808], [10.971, 9.974, 23.519], [2.145, 1.002, 18.339], [11.001, 7.14, 18.651], [5.722, 3.424, 23.878], [10.965, 3.47, 21.925], [5.728, 6.534, 18.22], [5.723, 5.864, 23.942], [9.008, 6.406, 18.428], [10.963, 8.722, 21.937], [9.22, 8.678, 23.898], [4.999, 9.19, 15.682], [7.471, 3.468, 21.924], [9.276, 10.089, 20.017], [9.222, 2.058, 22.409], [7.62, 3.583, 19.824], [5.725, 7.306, 22.42], [7.474, 4.717, 23.511], [10.868, 9.969, 18.005], [5.62, 7.555, 20.199], [9.248, 5.0, 14.217], [6.432, 10.322, 16.491], [3.972, 9.973, 23.515], [7.474, 6.193, 22.128], [2.224, 11.12, 23.937], [10.928, 3.506, 19.883], [5.721, 11.12, 23.938], [2.22, 8.678, 23.89], [9.224, 5.866, 23.944], [2.325, 6.26, 18.637], [3.853, 3.525, 19.743], [7.473, 9.972, 23.518], [2.023, 4.751, 19.88], [2.223, 7.308, 22.42], [7.473, 0.94, 22.123], [3.97, 8.718, 21.935], [9.084, 7.556, 20.226], [7.777, 7.48, 12.866], [9.131, 4.613, 17.082], [2.534, 6.182, 14.54], [6.563, 3.195, 12.898], [0.696, 3.32, 15.36], [9.595, 7.108, 16.547], [3.578, 7.128, 14.5], [1.572, 2.121, 11.981], [7.84, 3.337, 13.272], [2.62, 9.708, 13.961], [1.981, 1.401, 16.259], [5.049, 5.478, 14.673], [0.775, 1.026, 13.922], [8.13, 3.676, 17.022], [3.883, 7.843, 18.109], [2.731, 3.478, 16.151], [7.142, 3.762, 16.082], [10.555, 9.083, 14.587], [1.256, 6.488, 14.559], [4.848, 3.619, 15.647], [7.419, 7.75, 18.202], [5.978, 1.966, 12.8], [3.525, 8.956, 17.268], [9.365, 0.975, 18.44], [6.985, 9.154, 13.322], [8.619, 4.496, 13.147], [9.587, 9.241, 16.191], [5.995, 2.984, 15.976], [8.049, 2.704, 18.014], [11.003, 2.224, 18.374]]}, "run_times": ["melt and quench of 2 cells with the learned potential PET-MAD, 64 runs (174 atoms): 3,039 to 5,379 s each on 4 vCPUs (AMD EPYC).", "r²SCAN relaxation, 127 runs (174 atoms): 98 to 826 s each on 16 vCPUs (AMD EPYC, Intel Xeon).", "HSE06 single point, 4 runs (174 atoms): 584 to 919 s each on 16 vCPUs (AMD EPYC, Intel Xeon)."]}